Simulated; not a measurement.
{"material": "amorphous Ta₁O₁.₅₂N₀.₆₅ on monolayer WS₂", "family": "amorphous insulators on monolayer channels", "design": {"channel": "WS2", "host": "Ta", "guest": null, "share": 0.1, "nitrogen": 0.3}, "what": "one periodic stack of amorphous Ta₁O₁.₅₂N₀.₆₅ and monolayer WS₂, with two interfaces", "formula": "Ta35W12H8N23O57S24", "method": "A stack is periodic, with one perfect trigonal prismatic sheet of 12 formula units between the two faces of a film of the insulator. The film was melted and quenched alone by the learned potential PET-MAD, with every mass set to 25 u, and four hydrogens on each face, which extra anions balance (two H₂O in an oxide). Restraints kept it within 21 Å, the anions apart, and each hydrogen on an anion near its face. That potential, with D3's dispersion, laid the sheet on the film and set the stack's height. Then r²SCAN+rVV10 relaxed its atoms for up to about eight steps at Γ, and r²SCAN at one other k-point lined up the sheet and the film's middle by the potentials at their atoms. The insulator's edges are medians over 6 cells of the glass alone, which PET-MAD quenched and r²SCAN relaxed. They are from PBE0 with 1/ε∞ of exact exchange, in one snapshot of PET-MAD's zero-point and 300 K vibrations. The sheet is cut from the 2H crystal, as r²SCAN+rVV10 relaxes that. Its edges are the free sheet's in HSE06, each moved as spin–orbit coupling moves r²SCAN's. The code is our DFT code, but for the crystal, the spin–orbit shifts and the glass's ε∞, which are VASP's.", "check_against_measurements": {"summary": "This method failed its check, against 20 barriers for holes by photoemission on MoS₂ and WS₂ of one or more layers. A change of insulator was 1.31 eV off (root mean square), where 0.5 was allowed and predicting no change gives 1.28. The values were 1.0 eV off, and the worst, one each of TiO₂ and ZnO, 2.5 eV. Three changes of channel on silica were 0.95 eV off, against 0.57. Six conduction edges by internal photoemission were from 0.4 eV too low to 1.4 eV too high. These figures are from before hydrogen was tethered to the anions in the melt. The channel's gap, which the barrier for electrons subtracts, is unchecked, as are the density, the permittivity and the bonds.", "properties": {}}, "caveats": ["The barriers rest on the dipoles of the film's faces, which the potential and the assumed amount of hydrogen set, and the standard errors leave that out. The potential feels no long-range field, and nothing keeps a film unpolarised. So a stack's barriers are for the film's middle, between faces whose own can differ by 2 eV. An insulator that is grown on a sheet may meet it quite differently, and its screening of the sheet's gap isn't included.", "A stack has a gap if r²SCAN gives it over 0.3 eV at its one k-point. The others are averaged in, and the mean is unsound if they are the majority.", "By our own rule, a cell is partly crystallised if its cations' strongest Bragg peak is over half a perfect crystal's. Glassy ones have 0.15 to 0.4 of it, and some lie between.", "The hybrid's gaps of these glasses can miss those of real films by about 2 eV either way. Silica's is 9.9 eV against a measured 8.9 (Afanas'ev and Stesmans, 2000).", "The quick quench leaves defects in some films, such as molecules of water, or silicon with under four anions."], "this_stack": {"electron_barrier_ev": 0.311, "hole_barrier_ev": 1.406, "r2scan_gap_at_one_k_point_ev": 1.891}, "mean_of_all_stacks": {"electron_barrier_ev": 0.352, "hole_barrier_ev": 1.37, "percent_with_a_gap": 93.75}, "partly_crystallised": false, "strongest_bragg_peak_of_the_cations": 0.319, "closest_pair_across_without_hydrogen": {"atoms": "S–O", "angstrom": 3.02}, "hydrogens_on_no_anion": 0, "oxygens_with_two_or_more_hydrogens": 1, "quench_ps": 14.1, "structure_from_learned_potential": {"lattice_angstrom": [[10.97, 0.0, 0.0], [-5.485, 9.5, 0.0], [0.0, 0.0, 25.903]], "sites_fractional": [["W", 0.1569, 0.6386, 0.0607], ["S", 0.825, 0.3056, 0.9993], ["S", 0.8244, 0.3087, 0.1196], ["W", 0.3248, 0.9731, 0.0609], ["S", 0.9924, 0.6405, 0.9994], ["S", 0.9903, 0.6401, 0.1197], ["W", 0.1579, 0.1392, 0.0611], ["S", 0.8241, 0.8068, 0.0], ["S", 0.8247, 0.8057, 0.1207], ["W", 0.3248, 0.473, 0.0606], ["S", 0.9905, 0.1382, 0.0012], ["S", 0.9906, 0.1402, 0.1212], ["W", 0.4918, 0.8062, 0.0609], ["S", 0.1579, 0.4722, 0.0003], ["S", 0.1575, 0.4725, 0.1209], ["W", 0.4919, 0.3061, 0.0602], ["S", 0.1585, 0.9738, 0.0004], ["S", 0.1573, 0.9724, 0.1209], ["W", 0.6578, 0.6398, 0.0602], ["S", 0.3237, 0.3048, 0.001], ["S", 0.3262, 0.3071, 0.1209], ["W", 0.8238, 0.9721, 0.061], ["S", 0.4909, 0.6397, 0.0003], ["S", 0.4911, 0.6394, 0.1207], ["W", 0.6582, 0.1394, 0.0601], ["S", 0.324, 0.8046, 0.0019], ["S", 0.3243, 0.8063, 0.1212], ["W", 0.8248, 0.4737, 0.0591], ["S", 0.4914, 0.1388, 0.9997], ["S", 0.4929, 0.1407, 0.1207], ["W", 0.9912, 0.8064, 0.06], ["S", 0.657, 0.4731, 0.9993], ["S", 0.6592, 0.4732, 0.1197], ["W", 0.991, 0.3064, 0.0604], ["S", 0.6583, 0.9723, 0.0001], ["S", 0.6577, 0.9735, 0.1209], ["Ta", 0.0395, 0.1118, 0.8475], ["Ta", 0.3322, 0.0284, 0.5442], ["O", 0.6365, 0.3498, 0.2372], ["N", 0.4449, 0.0016, 0.4996], ["O", 0.922, 0.6337, 0.4864], ["O", 0.9007, 0.8984, 0.489], ["O", 0.8376, 0.4074, 0.8513], ["N", 0.652, 0.4227, 0.7713], ["O", 0.0857, 0.2497, 0.389], ["Ta", 0.5005, 0.4168, 0.7313], ["O", 0.175, 0.6204, 0.8076], ["N", 0.5417, 0.2982, 0.876], ["N", 0.7007, 0.202, 0.751], ["Ta", 0.78, 0.3835, 0.7083], ["O", 0.8858, 0.7481, 0.2759], ["Ta", 0.7777, 0.4003, 0.3729], ["O", 0.2091, 0.0891, 0.6124], ["O", 0.4453, 0.0382, 0.6855], ["O", 0.4814, 0.9962, 0.3892], ["O", 0.2869, 0.1672, 0.4133], ["Ta", 0.5455, 0.0165, 0.7367], ["O", 0.7033, 0.4981, 0.3301], ["Ta", 0.5326, 0.929, 0.4509], ["O", 0.3161, 0.1795, 0.5145], ["O", 0.789, 0.1593, 0.2237], ["O", 0.179, 0.004, 0.7006], ["O", 0.4248, 0.7032, 0.8548], ["O", 0.011, 0.9664, 0.7852], ["N", 0.4295, 0.0338, 0.7969], ["O", 0.1423, 0.9042, 0.519], ["Ta", 0.0451, 0.6419, 0.761], ["O", 0.6945, 0.9789, 0.7126], ["O", 0.3753, 0.2087, 0.7436], ["O", 0.4651, 0.8232, 0.7687], ["Ta", 0.7997, 0.6733, 0.6646], ["O", 0.8893, 0.1898, 0.5712], ["O", 0.9014, 0.6744, 0.7929], ["O", 0.3435, 0.448, 0.9024], ["O", 0.6702, 0.9605, 0.5126], ["N", 0.5827, 0.6693, 0.3715], ["O", 0.5856, 0.3328, 0.6759], ["O", 0.0475, 0.4183, 0.5108], ["O", 0.8441, 0.6443, 0.8893], ["N", 0.8743, 0.8606, 0.6937], ["N", 0.6317, 0.3826, 0.4318], ["O", 0.0023, 0.1258, 0.6886], ["Ta", 0.7309, 0.7827, 0.4158], ["N", 0.9441, 0.4299, 0.7564], ["O", 0.0932, 0.2579, 0.894], ["O", 0.7215, 0.559, 0.6032], ["O", 0.7062, 0.9408, 0.419], ["O", 0.9966, 0.7965, 0.622], ["O", 0.4713, 0.1771, 0.598], ["N", 0.8957, 0.5948, 0.6973], ["Ta", 0.6587, 0.1955, 0.2596], ["Ta", 0.4197, 0.3077, 0.4604], ["O", 0.5513, 0.4026, 0.5298], ["Ta", 0.7437, 0.545, 0.2611], ["O", 0.688, 0.1293, 0.8554], ["Ta", 0.1246, 0.7307, 0.6334], ["Ta", 0.7165, 0.4994, 0.4896], ["Ta", 0.0173, 0.818, 0.4652], ["O", 0.8987, 0.5362, 0.2284], ["O", 0.7326, 0.8447, 0.7915], ["O", 0.2782, 0.8698, 0.6003], ["O", 0.8599, 0.3176, 0.424], ["Ta", 0.1526, 0.6601, 0.3793], ["O", 0.9813, 0.1652, 0.4809], ["Ta", 0.3893, 0.0088, 0.3286], ["O", 0.31, 0.6742, 0.3436], ["N", 0.7741, 0.3796, 0.5371], ["Ta", 0.8568, 0.0281, 0.5266], ["Ta", 0.8416, 0.2715, 0.8049], ["Ta", 0.2216, 0.0267, 0.7755], ["O", 0.4247, 0.5144, 0.7701], ["Ta", 0.8438, 0.7663, 0.8409], ["Ta", 0.2184, 0.215, 0.3537], ["O", 0.6881, 0.6537, 0.4717], ["N", 0.638, 0.6196, 0.8432], ["N", 0.0815, 0.0511, 0.3154], ["O", 0.9215, 0.9417, 0.8821], ["O", 0.9031, 0.9676, 0.5903], ["N", 0.1711, 0.8398, 0.7945], ["O", 0.0667, 0.5592, 0.6021], ["O", 0.1913, 0.8519, 0.3258], ["Ta", 0.3896, 0.5691, 0.3859], ["Ta", 0.5367, 0.6884, 0.8046], ["O", 0.1675, 0.52, 0.419], ["Ta", 0.6936, 0.4585, 0.8455], ["O", 0.2237, 0.1399, 0.8339], ["N", 0.8008, 0.3419, 0.6362], ["O", 0.3688, 0.1633, 0.3237], ["Ta", 0.5133, 0.1129, 0.864], ["Ta", 0.9285, 0.3753, 0.5693], ["O", 0.1575, 0.7992, 0.4257], ["O", 0.6241, 0.5977, 0.6979], ["Ta", 0.6523, 0.3602, 0.5964], ["N", 0.3753, 0.9191, 0.8888], ["O", 0.1753, 0.7193, 0.7019], ["Ta", 0.3586, 0.1628, 0.6636], ["N", 0.9684, 0.5497, 0.3562], ["N", 0.4888, 0.0231, 0.2688], ["N", 0.7194, 0.2495, 0.3272], ["O", 0.3679, 0.3366, 0.6675], ["N", 0.9339, 0.1566, 0.7979], ["Ta", 0.8622, 0.997, 0.7393], ["O", 0.3241, 0.411, 0.3365], ["N", 0.6201, 0.6033, 0.2282], ["Ta", 0.3253, 0.8107, 0.8223], ["Ta", 0.0224, 0.9966, 0.6454], ["O", 0.4251, 0.742, 0.4418], ["Ta", 0.0263, 0.3314, 0.443], ["Ta", 0.0152, 0.8626, 0.3265], ["N", 0.9207, 0.8223, 0.3932], ["N", 0.3776, 0.4446, 0.444], ["H", 0.6337, 0.7012, 0.2309], ["H", 0.5229, 0.5345, 0.215], ["H", 0.9918, 0.6159, 0.2312], ["H", 0.8879, 0.219, 0.2178], ["H", 0.3598, 0.8716, 0.9239], ["H", 0.4062, 0.4176, 0.8889], ["H", 0.1926, 0.3413, 0.8996], ["H", 0.37, 0.5396, 0.8876]]}, "structure_after_r2scan": {"lattice_angstrom": [[10.97, 0.0, 0.0], [-5.485, 9.5, 0.0], [0.0, 0.0, 25.903]], "sites_fractional": [["W", 0.1799, 0.6296, 0.0562], ["S", 0.8487, 0.2975, 0.9943], ["S", 0.847, 0.2987, 0.1153], ["W", 0.3477, 0.964, 0.0554], ["S", 0.0156, 0.6318, 0.9944], ["S", 0.0134, 0.6308, 0.1157], ["W", 0.1812, 0.1306, 0.0563], ["S", 0.8474, 0.798, 0.9956], ["S", 0.848, 0.7968, 0.1165], ["W", 0.3476, 0.4637, 0.0559], ["S", 0.0139, 0.1294, 0.996], ["S", 0.0142, 0.1309, 0.1169], ["W", 0.5157, 0.7974, 0.0562], ["S", 0.1805, 0.4639, 0.9957], ["S", 0.1805, 0.4632, 0.1167], ["W", 0.5149, 0.2976, 0.0549], ["S", 0.1804, 0.9647, 0.9951], ["S", 0.1816, 0.9635, 0.1164], ["W", 0.6813, 0.6306, 0.0557], ["S", 0.3466, 0.2966, 0.9954], ["S", 0.3494, 0.2976, 0.1164], ["W", 0.8474, 0.9638, 0.0563], ["S", 0.5146, 0.6308, 0.9953], ["S", 0.5145, 0.6302, 0.1165], ["W", 0.6817, 0.1307, 0.0549], ["S", 0.3476, 0.7939, 0.9967], ["S", 0.3478, 0.7977, 0.1165], ["W", 0.8479, 0.4646, 0.0547], ["S", 0.5146, 0.1303, 0.9936], ["S", 0.5154, 0.1312, 0.1155], ["W", 0.0145, 0.7976, 0.0555], ["S", 0.681, 0.4651, 0.9944], ["S", 0.6815, 0.4636, 0.1157], ["W", 0.014, 0.2971, 0.0558], ["S", 0.6816, 0.9629, 0.9949], ["S", 0.6809, 0.965, 0.1165], ["Ta", 0.0213, 0.1185, 0.8479], ["Ta", 0.3114, 0.0406, 0.5451], ["O", 0.66, 0.3589, 0.2406], ["N", 0.4411, 0.0489, 0.4977], ["O", 0.909, 0.6309, 0.4888], ["O", 0.8595, 0.879, 0.4944], ["O", 0.8192, 0.4149, 0.8535], ["N", 0.6368, 0.4365, 0.7719], ["O", 0.0951, 0.2303, 0.3964], ["Ta", 0.4901, 0.4314, 0.7306], ["O", 0.145, 0.6301, 0.8141], ["N", 0.5254, 0.3093, 0.8771], ["N", 0.6836, 0.2127, 0.7546], ["Ta", 0.7648, 0.3867, 0.7087], ["O", 0.9297, 0.7399, 0.288], ["Ta", 0.8037, 0.4052, 0.3758], ["O", 0.1925, 0.0917, 0.6124], ["O", 0.4245, 0.0455, 0.6897], ["O", 0.5131, 0.041, 0.3924], ["O", 0.2979, 0.1089, 0.4131], ["Ta", 0.5265, 0.0274, 0.7411], ["O", 0.7332, 0.5048, 0.335], ["Ta", 0.5178, 0.949, 0.4544], ["O", 0.2941, 0.1886, 0.5145], ["O", 0.7908, 0.1509, 0.2213], ["O", 0.1629, 0.0236, 0.702], ["O", 0.4019, 0.7063, 0.8558], ["O", 0.9975, 0.9787, 0.7868], ["N", 0.4145, 0.0495, 0.8009], ["O", 0.1267, 0.9091, 0.5184], ["Ta", 0.0269, 0.6531, 0.7606], ["O", 0.6739, 0.9867, 0.715], ["O", 0.3629, 0.2221, 0.7446], ["O", 0.4478, 0.8357, 0.7726], ["Ta", 0.7872, 0.6803, 0.6633], ["O", 0.8714, 0.1864, 0.5736], ["O", 0.8892, 0.688, 0.7937], ["O", 0.3319, 0.4442, 0.8991], ["O", 0.6439, 0.9688, 0.5168], ["N", 0.5576, 0.6459, 0.3698], ["O", 0.5736, 0.3392, 0.6761], ["O", 0.0476, 0.4096, 0.5148], ["O", 0.8268, 0.653, 0.889], ["N", 0.86, 0.8656, 0.6953], ["N", 0.6429, 0.364, 0.4323], ["O", 0.978, 0.1311, 0.6878], ["Ta", 0.6971, 0.7596, 0.417], ["N", 0.929, 0.4375, 0.7579], ["O", 0.0745, 0.2776, 0.8878], ["O", 0.7089, 0.5568, 0.603], ["O", 0.6652, 0.9124, 0.4247], ["O", 0.9848, 0.8026, 0.624], ["O", 0.4542, 0.1802, 0.6002], ["N", 0.8743, 0.5985, 0.6992], ["Ta", 0.6804, 0.2036, 0.2622], ["Ta", 0.42, 0.261, 0.4563], ["O", 0.5443, 0.3832, 0.5293], ["Ta", 0.7764, 0.552, 0.2647], ["O", 0.6671, 0.1375, 0.8581], ["Ta", 0.1153, 0.7385, 0.6313], ["Ta", 0.7071, 0.4886, 0.4881], ["Ta", 0.9866, 0.816, 0.4682], ["O", 0.9274, 0.546, 0.2286], ["O", 0.7146, 0.8486, 0.7916], ["O", 0.2695, 0.8788, 0.5984], ["O", 0.8798, 0.3126, 0.4246], ["Ta", 0.1905, 0.6795, 0.3893], ["O", 0.9687, 0.152, 0.4857], ["Ta", 0.4021, 0.0343, 0.3346], ["O", 0.3007, 0.6472, 0.342], ["N", 0.7706, 0.3795, 0.5386], ["Ta", 0.8309, 0.0234, 0.5295], ["Ta", 0.828, 0.2822, 0.8071], ["Ta", 0.2135, 0.0433, 0.777], ["O", 0.4099, 0.5257, 0.7687], ["Ta", 0.8266, 0.7777, 0.8417], ["Ta", 0.2357, 0.2011, 0.3607], ["O", 0.6527, 0.6267, 0.4715], ["N", 0.62, 0.6283, 0.8447], ["N", 0.1079, 0.0248, 0.3289], ["O", 0.9001, 0.9503, 0.8832], ["O", 0.8816, 0.9634, 0.5924], ["N", 0.1657, 0.8523, 0.7865], ["O", 0.0558, 0.5675, 0.5999], ["O", 0.2316, 0.8454, 0.336], ["Ta", 0.362, 0.5209, 0.3729], ["Ta", 0.5178, 0.6952, 0.8062], ["O", 0.1983, 0.5084, 0.4222], ["Ta", 0.6772, 0.469, 0.8467], ["O", 0.2069, 0.1428, 0.838], ["N", 0.7921, 0.3457, 0.6379], ["O", 0.4041, 0.2038, 0.3261], ["Ta", 0.4942, 0.1215, 0.8689], ["Ta", 0.922, 0.3762, 0.5712], ["O", 0.1228, 0.8183, 0.4192], ["O", 0.6083, 0.6061, 0.6943], ["Ta", 0.6404, 0.3596, 0.5961], ["N", 0.3451, 0.9237, 0.8903], ["O", 0.1549, 0.7183, 0.6999], ["Ta", 0.3435, 0.1721, 0.6645], ["N", 0.9994, 0.5651, 0.3726], ["N", 0.5056, 0.0401, 0.2773], ["N", 0.771, 0.2725, 0.325], ["O", 0.3539, 0.3451, 0.6669], ["N", 0.909, 0.1568, 0.7979], ["Ta", 0.8417, 0.0031, 0.7396], ["O", 0.2984, 0.3801, 0.3227], ["N", 0.6711, 0.63, 0.2306], ["Ta", 0.3029, 0.8143, 0.8256], ["Ta", 0.0062, 0.004, 0.6471], ["O", 0.3665, 0.7751, 0.4441], ["Ta", 0.0413, 0.325, 0.447], ["Ta", 0.0362, 0.8371, 0.346], ["N", 0.8883, 0.8067, 0.398], ["N", 0.3716, 0.3804, 0.4234], ["H", 0.7015, 0.7332, 0.2272], ["H", 0.5687, 0.5696, 0.2206], ["H", 0.0183, 0.6304, 0.2293], ["H", 0.8918, 0.1938, 0.2217], ["H", 0.3221, 0.8769, 0.9256], ["H", 0.3933, 0.4091, 0.8877], ["H", 0.1762, 0.3564, 0.8935], ["H", 0.373, 0.5429, 0.8898]]}, "definitions": "The barrier for holes is the channel's valence edge less the insulator's, and that for electrons is the insulator's conduction edge less the channel's. By our own rule, the glass's valence edge passes over one filled level for every 20 anions, which in oxides usually puts it 0.2 to 0.7 eV under the highest, and with nitrogen can put it further. Its conduction edge passes over up to as many empty levels that are spread over fewer than ten atoms.", "run_times": ["r²SCAN and HSE06 on the channel in our DFT code, 2 runs (3 to 12 atoms): 22 to 28 s each on 16 vCPUs (AMD EPYC, Intel Xeon).", "melt, quench and vibrations of the glass with PET-MAD, 6 runs (98 atoms): 1,614 to 2,679 s each on 4 vCPUs (AMD EPYC).", "r²SCAN relaxation of the glass in our DFT code, 6 runs (98 atoms): 198 to 735 s each on 16 vCPUs (AMD EPYC, Intel Xeon).", "levels of the glass in our DFT code, once with HSE06 and twice with dielectric-dependent PBE0, 6 runs (98 atoms): 195 to 745 s each on 16 vCPUs (AMD EPYC, Intel Xeon).", "melt and quench of the film with PET-MAD, 16 runs (123 atoms): 758 to 1,588 s each on 4 vCPUs (AMD EPYC, Intel Xeon).", "relaxation of the sheet on the film with PET-MAD and D3, 16 runs (159 atoms): 394 to 850 s each on 4 vCPUs (AMD EPYC).", "r²SCAN+rVV10 relaxation of the stack in our DFT code, 16 runs (159 atoms): 65 to 142 s each on 16 vCPUs (AMD EPYC, Intel Xeon)."]}